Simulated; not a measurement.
{"formula": "Sc3TiAl4", "space_group": "P4/mmm", "property": "magnetic ground state among collinear orders", "method": {"name": "r²SCAN", "program": "dft", "known_error": "On metals with no moment on V to Ni or in an f shell in our tests, it told rightly whether a magnet has a net moment or is an antiferromagnet in 4 of 7, gave moments to 7 of 18 that have no magnetic order, and made weak magnets' moments several times too large. Its competing phases and elements may have used any of our builds. Put on one zero, their energies agreed within 0.13 meV per atom in nine of ten, but about one magnetic run in fifty ended in another state."}, "notes": ["The moments are spins alone, and a site's is that within a sphere whose radius is about 0.4 of its atom's shortest bond.", "A label such as Sc1 counts that element's sites, in the structure's order.", "r²SCAN can give a metal moments that are too large, or that the real one lacks, and can choose the wrong order."], "caution": "Some of these results are doubtful; see the notes after them.", "values": {"magnetic_order": "ferromagnetic", "kind_of_order_is_decided_in_this_method": false, "net_moment_μB_per_formula_unit": 0.87, "magnetisation_T": 0.069, "site_moments_μB": {"Sc1": -0.04, "Ti": 0.74}, "spin_polarisation_at_fermi_level_percent": -6, "list_of_orders": [{"order": "parallel spins", "energy_meV_per_magnetic_atom": 0}, {"order": "spins opposed in all of the Ti–Ti pairs at 3.36 Å and none at 13.05 Å", "energy_meV_per_magnetic_atom": 2.2}, {"order": "spins opposed in none of the Ti–Ti pairs at 3.36 Å and all at 13.05 Å", "energy_meV_per_magnetic_atom": 3.7}, {"order": "spins opposed in all of the Ti–Ti pairs at 3.36 Å and all at 13.05 Å", "energy_meV_per_magnetic_atom": 4.0}]}, "structure": {"cell": {"a": 3.359, "c": 13.051}, "sites": [["Sc", "1a", 0, 0, 0], ["Sc", "2g", 0, 0, 0.2591], ["Ti", "1b", 0, 0, 0.5], ["Al", "2h", 0.5, 0.5, 0.1297], ["Al", "2h", 0.5, 0.5, 0.392]], "relaxed_in": "r²SCAN", "starting_structure": "a calculated one from the Alexandria database"}, "ground_state": {"method": "r²SCAN", "program": "dft", "energy_above_hull_meV_per_atom": 35}, "notes_on_the_results": {"notes": ["By their coarse meshes of k-points, the list's energies can be several meV off.", "The polarisation is averaged over about 0.1 eV, and is negative since it favours the minority spin.", "The magnetic order is undecided, since the lowest states are too close to rank with confidence. One of them has opposed spins and no net moment, and the values are for another.", "This is the lowest state found from nine collinear starts. The list's distances and energies, per Ti, are from rougher runs with fewer k-points, on the structure relaxed from parallel spins. With the full k-points, and relaxed only where that promised a gain, the best other state lies 2.9 meV per Ti higher. The list leaves out further states, from +52 up."]}}